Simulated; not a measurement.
{"step": "H in the O vacancy + H on a nearby anion → the vacancy + H₂, in a cell of charge +2", "site": "a vacancy of O", "place": "1.7 Å into the amorphous InGa₃Zn₂O₈ from interface 2, amorphous InGa₃Zn₂O₈ over amorphous Al₂O₃", "stack": "amorphous Al₂O₃ on amorphous InGa₃Zn₂O₈", "series": ["the reactions of one O vacancy (at O109, a vacancy of O) in a stack of amorphous Al₂O₃ on amorphous InGa₃Zn₂O₈, by the reagent", "the step H in the O vacancy + H on a nearby anion → the vacancy + H₂, in a cell of charge +2, at the O vacancy of amorphous InGa₃Zn₂O₈ in a stack of amorphous Al₂O₃ on amorphous InGa₃Zn₂O₈, by its depth at interface 2, amorphous InGa₃Zn₂O₈ over amorphous Al₂O₃", "H in the O vacancy + H on a nearby anion → the vacancy + H₂, in a cell of charge +2, at the vacancy that O109 leaves in a stack of amorphous Al₂O₃ on amorphous InGa₃Zn₂O₈, and in stacks made from the same glass, by the channel's share of In among In and Ga"], "model": "The clean cell has 270 atoms and is 11.0 × 11.0 Å in the plane. It repeats 14 Å of amorphous InGa₃Zn₂O₈ and 11 Å of amorphous Al₂O₃, with no vacuum. The periodic stack has 14 Å of amorphous InGa₃Zn₂O₈ and 11 Å of amorphous Al₂O₃, with two abrupt interfaces and no hydrogen. Both glasses were melted and quenched together, with walls to keep their cations from mixing, on the learned potential NEP89, and then annealed on the learned potential PET-MAD, while a restraint kept the layers from polarising along the normal. This one was chosen from 8 that r²SCAN relaxed, by their energies, gaps, built-in fields and odd coordinations. It was quenched as InGaZnO₄, and Ga then replaced half of the In, evenly in depth and on the sites with fewer neighbours. r²SCAN aged it by keeping whichever of 1022 local disturbances lowered it, and relaxed its atoms and its period at a fixed area. The glass rearranged on that replacement, with atoms moving by up to 2.2 Å, so a site may have other neighbours than in the InGaZnO₄ stack. It is one model of many possible local structures.", "method": "Plane-wave PAW DFT in our DFT code, with waves that fade out about a cutoff of 510 eV and end at 561, the one k-point (¼, ¼, ¼) and 0.01 eV of Gaussian smearing. A model of springs sketched routes for this step, with its possible partners and the sides from which they meet. A learned potential followed those, and proposed 4 routes. The meta-GGA r²SCAN took a single point at each one's top, and relaxed the ends of each, with all atoms free in a fixed lattice. It ran a climbing-image nudged elastic band of five inner images on 1 of them. The screened hybrid HSE06 then relaxed that route's ends and band again. The values in the double range-separated hybrid HISS are single points on HSE06's structures. A charge's periodic images are removed by this study's own solution of Komsa and Pasquarello's model for layered dielectrics. A band edge is the bulk's in the same functional, lined up by the potential in its layer. Every functional's start, top and end were solved with a search for lower electronic states. This is one step at one site of one model, and another mechanism can be lower. The energies have no vibrations, tunnelling or temperature.", "known_errors": "Against 10 measured activation energies of H₂'s reaction with dangling bonds and of the H's loss, with zero-point terms, HSE06 was 0.35 eV off on average (16% of their size). That missed our marks, but beat predicting no change between like cases. The others' mean misses were: HISS 0.36 eV (17%), r²SCAN 0.39 eV (18%). At the Si and Ge of a channel, its barriers counted from H₂ in the gas were on average 0.33 eV too low (21%), and its energies to free an H atom 0.48 eV too high (18%). Some of the measured barriers count from H₂ dissolved in the oxide, which could move that first error by 0.1 eV (6%) either way. Those are all in Si, SiGe, SiC or SiO₂, and no other material's, passivant's or step's energy was checked. In 162 cases drawn at random, a wider search from another seed found a top over 0.1 eV lower in r²SCAN for 11, by up to 1.05 eV (65% of its barrier). In 124 cases, VASP's r²SCAN barrier on the same structures differed by 0.01 eV on average (0.9%).", "notes": ["In HSE06 the program warned that an end may lie above its minimum, which would make the barrier from it too low.", "In HSE06 and r²SCAN an atom over 5 Å away moves by over 0.4 Å between the ends, so the energies may include a change in the stack itself.", "In r²SCAN the top is that of the reactants' approach, and O120–H272 breaks between later images, so no rates are given.", "In r²SCAN another route's start, with the reactants placed otherwise, lies 0.78 eV under this one's, so the barrier from there is that much higher.", "The two paths differ in whether Ga24–O132, Ga15–O203, Ga24–O110 and Ga34–O135 change, so some of the functionals' spread may come from that."], "conventions": "The reaction energy is the end's less the start's. Each is this route's own local minimum, with the reactants or the products side by side, and their lowest form can lie well under it. Atoms keep their numbers in the clean stack, but for added ones and the site's own H, which follow those, and z runs across the layers. Each near atom is given in one periodic image, so a bond may cross the cell's edge. An IAO charge is an atom's charge in our DFT code's intrinsic atomic orbitals. This thin cell's gap is wider than the bulk's, so it can hold a carrier on atoms that it would leave in a thick layer.", "bonds_in_HSE06": {"broken": ["Ga4–O232", "In23–O232", "Ga24–O91", "Ga24–O132", "Ga34–O195", "Zn42–O227", "Zn49–O88", "Zn49–H271", "Zn52–O126", "Zn55–H271", "O120–H272", "Al165–O222"], "formed": ["Ga24–O110", "Ga34–O135", "Zn42–O195", "Zn49–O80", "Zn52–O232", "Zn55–O126", "Al170–O222", "H271–H272"]}, "barrier_eV": {"HSE06": 0.1, "HISS": 0.07, "r²SCAN": 0.19}, "reverse_barrier_eV": {"HSE06": 0.8, "HISS": 0.98, "r²SCAN": 0.87}, "reaction_energy_eV": {"HSE06": -0.7, "HISS": -0.9, "r²SCAN": -0.68}, "agreement_of_the_functionals": {"spread_of_the_barrier": "0.12 eV, or 120% of HSE06's barrier", "all_give_the_reaction_energy_one_sign": true}, "paths": {"HSE06": {"distance_along_it_angstrom": [0.0, 1.14, 2.58, 3.55, 4.79, 6.18, 7.45], "uncorrected_energy_eV": [0.0, 0.13, 0.0, -0.03, 0.16, -0.48, -0.65], "lengths_angstrom": {"Ga4–O232": [2.06, 2.72, 3.4, 3.48, 3.51, 3.53, 3.53], "In23–O232": [2.3, 2.23, 2.52, 2.64, 2.77, 2.8, 2.8], "Ga24–O91": [2.06, 1.98, 2.0, 2.24, 2.64, 2.66, 2.7], "Ga24–O110": [2.34, 2.63, 2.73, 2.29, 2.0, 2.0, 1.98], "Ga24–O132": [2.03, 1.97, 1.97, 2.07, 2.4, 2.42, 2.51], "Ga34–O135": [2.31, 2.21, 2.02, 1.94, 1.9, 1.89, 1.89], "Ga34–O195": [1.95, 2.04, 2.35, 2.58, 2.8, 2.83, 2.94], "Ga35–H271": [2.45, 2.56, 2.79, 2.88, 3.17, 2.87, 2.76], "Zn42–O195": [2.6, 2.22, 2.02, 2.0, 1.99, 1.99, 1.98], "Zn42–O227": [2.06, 2.21, 3.22, 3.38, 3.15, 3.12, 3.1], "Zn49–O80": [2.85, 2.88, 2.83, 2.74, 2.49, 2.53, 2.26], "Zn49–O88": [2.04, 2.04, 2.07, 2.11, 2.2, 2.15, 2.36], "Zn49–H271": [1.71, 1.71, 1.7, 1.65, 1.81, 2.6, 3.05], "Zn52–O126": [1.99, 2.01, 2.42, 2.78, 3.01, 3.05, 3.05], "Zn52–O232": [3.62, 2.99, 2.0, 1.96, 1.95, 1.94, 1.93], "Zn55–O126": [3.14, 2.99, 2.37, 2.05, 2.08, 2.19, 2.17], "Zn55–H271": [1.73, 1.72, 1.79, 2.06, 2.35, 2.23, 2.17], "O120–H272": [0.97, 0.97, 0.97, 0.98, 1.21, 2.14, 2.67], "Al165–O222": [2.07, 2.08, 2.09, 2.1, 2.17, 2.39, 2.71], "Al170–O222": [2.81, 2.8, 2.78, 2.77, 2.64, 2.41, 2.06], "H271–H272": [2.24, 2.11, 1.79, 1.6, 1.0, 0.75, 0.74]}}, "r²SCAN": {"distance_along_it_angstrom": [0.0, 1.22, 2.36, 3.38, 4.46, 5.74, 6.87], "uncorrected_energy_eV": [0.0, 0.17, 0.04, 0.03, -0.26, -0.55, -0.63], "lengths_angstrom": {"Ga4–O232": [2.06, 3.0, 3.41, 3.5, 3.54, 3.54, 3.52], "Ga15–O203": [2.29, 2.33, 2.37, 2.51, 2.5, 2.53, 2.64], "In23–O232": [2.32, 2.28, 2.5, 2.7, 2.76, 2.77, 2.77], "Ga24–O91": [2.1, 2.07, 2.11, 2.37, 2.39, 2.47, 2.62], "Ga34–O195": [1.96, 2.05, 2.16, 2.28, 2.27, 2.35, 2.78], "Ga35–H271": [2.47, 2.67, 2.83, 3.01, 3.01, 2.8, 2.78], "Zn42–O195": [2.54, 2.16, 2.06, 2.05, 2.05, 2.05, 1.99], "Zn42–O227": [2.06, 2.42, 3.31, 3.23, 3.14, 3.06, 3.08], "Zn49–O80": [2.82, 2.84, 2.8, 2.51, 2.38, 2.3, 2.2], "Zn49–O88": [2.05, 2.06, 2.09, 2.23, 2.2, 2.27, 2.4], "Zn49–H271": [1.7, 1.71, 1.7, 1.66, 2.17, 2.86, 3.03], "Zn52–O126": [1.99, 2.02, 2.35, 2.87, 2.99, 2.99, 3.04], "Zn52–O232": [3.61, 2.66, 2.01, 1.96, 1.94, 1.94, 1.94], "Zn55–O126": [3.13, 2.89, 2.41, 2.04, 2.19, 2.22, 2.18], "Zn55–H271": [1.71, 1.69, 1.75, 2.23, 2.38, 2.16, 2.15], "O120–H272": [0.97, 0.97, 0.97, 1.0, 1.82, 2.4, 2.65], "Al165–O222": [2.08, 2.08, 2.09, 2.12, 2.18, 2.25, 2.7], "Al170–O222": [2.82, 2.81, 2.8, 2.73, 2.63, 2.56, 2.08], "H271–H272": [2.24, 2.05, 1.78, 1.39, 0.76, 0.74, 0.74]}}}, "hydrogen's_vibrations_in_r²SCAN": {"moving_atoms_with_all_others_held": ["H271", "H272"], "harmonic_modes_per_cm": {"start": [785, 827, 1031, 1120, 1368, 3477], "top": [779, 879, 1028, 1157, 1357, 3492], "end": [294, 342, 623, 652, 719, 4341]}, "note": "The top's unstable mode needs atoms that are held here, so it isn't among these, and the top's zero-point term keeps a mode too many.", "zero_point_energy_to_add_eV": {"barrier": {"H": 0.005, "D": 0.004}, "reverse_barrier": {"H": 0.107, "D": 0.075}, "reaction_energy": {"H": -0.101, "D": -0.072}}}, "rates": {"about": "Estimates as (kT/h) exp(−barrier/kT), with any zero-point term above, and with no entropy or tunnelling. They are for atoms that already lie as at that end, so the supply of a reactant isn't in them. A barrier under 0.15 eV has none, nor has a path with no top between its ends, or an end that is held or that lies over a dip. The isotope ratio is from the harmonic partition functions of the modes above. An error of 0.1 eV is a factor of 18 at 125 °C, and of 6 at 400 °C.", "reverse at 125 °C": {"log10_per_second": {"HSE06": 1.4, "HISS": -0.8}, "spread_in_decades": 2.2, "rate_over_that_with_D_for_every_moving_H": 0.6}, "reverse at 400 °C": {"log10_per_second": {"HSE06": 6.4, "HISS": 5.0}, "spread_in_decades": 1.4, "rate_over_that_with_D_for_every_moving_H": 0.9}}, "electrons_in_HSE06": {"gap of amorphous InGa₃Zn₂O₈, eV": 2.86, "start": {"iao_charges": {"H271": -0.49, "H272": 0.39, "Ga35": 1.03, "Zn49": 1.5, "Zn55": 1.49, "O120": -0.81}}, "top": {"iao_charges": {"H271": -0.31, "H272": 0.21, "Ga35": 1.06, "Zn49": 1.52, "Zn55": 1.54, "O120": -0.9}, "localised orbitals over the valence edge of amorphous InGa₃Zn₂O₈": [{"eV": -0.3, "spin": "both", "filling": 1.0, "largest_shares": {"H271": 0.14, "O111": 0.12, "O120": 0.09, "O124": 0.08}}]}, "end": {"iao_charges": {"H271": 0.01, "H272": 0.01, "Ga35": 1.06, "Zn49": 1.54, "Zn55": 1.55, "O120": -1.03}}}, "ends_in_HSE06": {"start": [{"atom": "H271", "bonds_angstrom": {"Zn49": 1.706, "Zn55": 1.729}, "bond_angles_degrees": [116.7]}, {"atom": "H272", "bonds_angstrom": {"O120": 0.971}}, {"atom": "Ga35", "bonds_angstrom": {"O231": 1.807, "O256": 1.854, "O126": 1.866, "O91": 1.899}, "bond_angles_degrees": [90.1, 93.5, 102.9, 107.0, 115.0, 135.0]}, {"atom": "Zn49", "bonds_angstrom": {"H271": 1.706, "O63": 2.02, "O88": 2.037, "O94": 2.078, "O126": 2.285}}, {"atom": "Zn55", "bonds_angstrom": {"H271": 1.729, "O136": 1.887, "O116": 1.938, "O120": 2.169}, "bond_angles_degrees": [81.1, 95.8, 97.9, 111.6, 123.0, 125.1]}, {"atom": "O120", "bonds_angstrom": {"H272": 0.971, "Al173": 1.83, "Al155": 2.0, "Zn55": 2.169}, "bond_angles_degrees": [91.2, 100.7, 109.3, 116.0, 116.3, 118.0]}], "end": [{"atom": "H271", "bonds_angstrom": {"H272": 0.744}}, {"atom": "H272", "bonds_angstrom": {"H271": 0.744}}, {"atom": "Ga35", "bonds_angstrom": {"O91": 1.817, "O231": 1.82, "O126": 1.872, "O256": 1.885}, "bond_angles_degrees": [101.1, 102.5, 106.0, 108.2, 116.4, 123.3]}, {"atom": "Zn49", "bonds_angstrom": {"O94": 1.961, "O126": 1.984, "O63": 1.991, "O80": 2.255}, "bond_angles_degrees": [75.6, 102.2, 104.4, 112.9, 120.4, 136.4]}, {"atom": "Zn55", "bonds_angstrom": {"O136": 1.94, "O120": 1.946, "O116": 1.984, "O126": 2.175}, "bond_angles_degrees": [80.3, 100.6, 101.7, 108.8, 128.9, 132.5]}, {"atom": "O120", "bonds_angstrom": {"Al173": 1.744, "Al155": 1.815, "Zn55": 1.946}, "bond_angles_degrees": [115.8, 117.8, 122.6]}]}, "near_atoms_in_HSE06_angstrom": {"start": {"H272": [-0.11, -0.1, -0.69], "H271": [0.61, -0.31, 1.42], "O120": [-0.3, 0.85, -0.67], "Zn55": [1.25, 1.17, 0.81], "Zn49": [-0.99, -0.27, 2.02], "O94": [-2.17, -0.68, 0.35], "Al155": [-2.2, 1.14, -0.11], "Al148": [-1.43, -2.22, -0.48], "Al173": [0.11, 1.31, -2.39], "O209": [0.46, -2.38, -0.59], "O126": [0.25, 0.59, 3.73], "O136": [2.67, 1.31, -0.42], "O88": [-2.19, 1.37, 1.8], "O108": [1.53, 0.36, -2.81], "O197": [-1.58, -1.72, -2.23], "O80": [-1.08, -2.99, 1.19], "O124": [-1.4, 0.86, -3.01], "O208": [2.97, -1.42, -1.05], "Al185": [3.0, 0.21, -1.78], "Ga32": [0.75, -3.23, 1.09], "O116": [0.47, 2.71, 1.7], "O252": [-1.87, 2.9, -0.28], "Al166": [1.8, -2.63, -1.75], "O256": [1.56, -2.36, 2.57], "Ga35": [1.39, -0.89, 3.68], "O63": [-2.13, -0.7, 3.62], "Ga16": [0.39, 2.43, 3.5], "O65": [3.72, 0.76, 2.2], "Ga15": [-3.32, 0.8, 3.28], "O135": [3.43, -3.44, 0.95], "O91": [0.53, -1.6, 5.21], "Al170": [-2.37, 4.29, -1.26], "Zn52": [-0.89, -0.25, 5.13], "Ga34": [3.09, -3.28, 3.24], "O232": [-0.68, 3.33, 4.61], "O231": [2.97, -0.67, 4.52], "Zn42": [-0.01, -3.46, 5.36], "O222": [-3.62, -4.55, -2.54], "O195": [2.58, -3.31, 5.11], "Ga24": [2.39, -1.69, 6.1], "Ga4": [-1.16, 5.28, 4.12], "Al165": [-4.52, 4.68, -3.14], "O227": [0.6, -5.36, 4.88], "In23": [-0.03, 4.29, 6.6], "O110": [4.48, -1.47, 7.12], "O132": [1.79, -2.53, 7.84]}, "top, those over 0.1 Å from the start": {"H272": [0.0, 0.0, 0.0], "H271": [0.28, -0.69, 0.66], "O120": [-0.31, 1.03, -0.56], "Zn55": [1.23, 1.45, 0.88], "Zn49": [-1.0, -0.42, 1.92], "O94": [-2.25, -0.61, 0.29], "Al155": [-2.14, 1.25, -0.15], "Al173": [0.12, 1.28, -2.28], "O209": [0.4, -2.63, -0.67], "O126": [0.7, 0.57, 2.69], "O88": [-2.14, 1.46, 1.73], "O80": [-1.11, -2.82, 1.27], "O116": [0.37, 3.0, 1.77], "O252": [-1.92, 3.06, -0.27], "O256": [1.6, -2.34, 2.47], "O63": [-2.09, -0.55, 3.59], "Ga16": [0.4, 2.32, 3.47], "O65": [3.82, 0.73, 2.21], "Ga15": [-3.25, 0.91, 3.14], "O135": [3.53, -3.49, 0.9], "O91": [0.32, -1.09, 5.03], "Al170": [-2.41, 4.43, -1.27], "Zn52": [-1.02, 0.28, 5.14], "Ga34": [3.19, -3.26, 2.75], "O232": [-0.73, 2.18, 4.85], "Zn42": [0.09, -2.96, 5.49], "O195": [2.06, -3.17, 5.31], "Ga24": [2.67, -1.59, 6.11], "Ga4": [-1.14, 5.58, 4.08], "O227": [0.53, -5.97, 4.66], "O132": [1.7, -2.49, 8.11]}, "end, those over 0.1 Å from the start": {"H272": [1.28, -0.79, 0.34], "H271": [1.77, -0.64, 0.88], "O120": [-0.31, 1.16, -0.57], "Zn55": [1.13, 1.43, 0.72], "Zn49": [-1.07, -0.46, 1.97], "O94": [-2.15, -0.51, 0.33], "Al155": [-2.05, 1.4, -0.15], "Al148": [-1.35, -2.03, -0.5], "Al173": [0.15, 1.28, -2.25], "O209": [0.47, -2.52, -0.66], "O126": [0.58, 0.45, 2.58], "O88": [-2.17, 1.61, 1.72], "O80": [-1.01, -2.62, 1.31], "O208": [3.04, -1.47, -1.13], "O116": [0.43, 2.99, 1.72], "O252": [-1.94, 3.3, -0.3], "O256": [1.62, -2.41, 2.5], "O63": [-2.18, -0.48, 3.62], "Ga16": [0.34, 2.25, 3.37], "Ga15": [-3.27, 1.02, 3.1], "O135": [3.54, -3.5, 0.84], "O91": [0.25, -1.08, 5.0], "Al170": [-2.45, 4.82, -1.36], "Zn52": [-1.06, 0.31, 5.15], "Ga34": [3.23, -3.29, 2.69], "O232": [-0.75, 2.18, 4.78], "Zn42": [0.05, -2.94, 5.53], "O222": [-3.18, -4.49, -2.26], "O195": [2.01, -3.15, 5.36], "Ga24": [2.66, -1.57, 6.09], "Ga4": [-1.17, 5.63, 4.11], "Al165": [-4.63, 4.43, -3.22], "O227": [0.51, -5.89, 4.7], "O110": [4.39, -1.51, 7.06], "O132": [1.63, -2.5, 8.19]}}, "run_times": ["r²SCAN relaxation in our DFT code (270 atoms): 85 s on 16 vCPUs (AMD EPYC).", "r²SCAN single point with a search for lower states in our DFT code, 4 runs (270 to 271 atoms): 137 to 452 s each on 16 vCPUs (AMD EPYC, Intel Xeon).", "sketches of the reaction's routes from a model of springs: 6 s on 2 vCPUs (AMD EPYC).", "searches for saddles and their ends with a learned potential, and not DFT (271 atoms): 35 s on one shared H100.", "r²SCAN single point in our DFT code, 4 runs (271 atoms): 42 to 54 s each on 16 vCPUs (AMD EPYC).", "r²SCAN relaxation of a reaction's end in our DFT code, 8 runs (271 atoms): 99 to 207 s each on 16 vCPUs (AMD EPYC, Intel Xeon).", "r²SCAN elastic band in our DFT code (271 atoms): 1,490 s on 16 vCPUs (Intel Xeon).", "r²SCAN relaxation of a reaction's end in our DFT code, 2 runs (271 atoms): 14 to 18 s each on one H100.", "r²SCAN elastic band in our DFT code (271 atoms): 62 s on one H100.", "HSE06 relaxation in our DFT code (270 atoms): 25 s on one H200.", "HSE06 single point with a search for lower states in our DFT code (270 atoms): 588 s on 32 vCPUs (AMD EPYC).", "HSE06 relaxation of a reaction's end in our DFT code, 2 runs (271 atoms): 19 to 20 s each on one H200.", "HSE06 elastic band in our DFT code (271 atoms): 193 s on one H200.", "HSE06 single point with a search for lower states in our DFT code, 3 runs (271 atoms): 35 to 36 s each on one H200.", "HISS single point with a search for lower states in our DFT code, 3 runs (271 atoms): 49 to 51 s each on one H200.", "HISS single point with a search for lower states in our DFT code (270 atoms): 559 s on 32 vCPUs (AMD EPYC).", "r²SCAN displacements of hydrogen in our DFT code, 3 runs (271 atoms): 276 to 447 s each on 16 vCPUs (AMD EPYC, Intel Xeon)."]}